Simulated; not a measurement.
{"formula": "SmCo3Ga2", "space_group": "P6/mmm", "property": "orbital make-up of the electronic states", "method": {"name": "r²SCAN, with Löwdin's projections of the states", "program": "our DFT code", "known_error": "In our tests on 61 crystals, our DFT code and VASP agreed within 0.05 eV on a centre and 1 point on a share nine times in ten, but another choice of orbitals often changes a share by 10 to 60% of itself, and typically moves a centre by 0.1 eV, or by 0.3 for an early metal's d and 0.7 for a metal's p."}, "notes": ["Our DFT code projects the states on free atoms' orbitals, made orthogonal by Löwdin's method, and our own script averages over energy, so counts and shares are approximate.", "A shell's centre is the mean energy of the middle 80% of its filled states, over all its element's atoms, and its marks are the means around their 10% and 90% points. Its count includes its share of the bonds, so a formally empty shell has one too.", "Energies are from the Fermi level, and states are counted down to −12 eV, or −17 for Sm 5d, Ga 4s and Ga 4p. A shell may have gaps between its marks, so its centre is a mean and needn't be a level. Weight in a distant band can pull a mark far out, and the centre too.", "Densities of states are of both spins, and are converged to about 5%, except beside narrow peaks and in dips. Those at the Fermi level are averaged over about 0.1 eV, so beside a steep edge they take in its tail.", "The rest of the states lies in shells that aren't named, such as most elements' outer s, or in no orbital, as between the atoms. Most metals' empty p shells aren't projected on, so their neighbours' counts and shares take in part of that weight.", "The d shell of Sm is wide enough to take in part of the neighbours' states, so its weight in the filled states and at the Fermi level can be too high.", "The remaining notes are on the crystal's structure and ground state.", "Sm is calculated as trivalent, with its 4f electrons held in the core, so their moment and levels are left out. Its PAW file is pslibrary's, regenerated with an added f projector that was set by agreement with VASP.", "r²SCAN puts the magnetic metals Cr, Fe and Co too low in energy beside many of their compounds, so one that has been made can seem unstable, most of all where that element is among its competing phases.", "r²SCAN can give a metal moments that are too large, or that the real one lacks, and can choose the wrong order."], "values": {"filled_shells": {"Sm 5d": {"electrons_per_atom": 2.3, "centre_eV": -2.75, "lower_mark_eV": -6.8, "upper_mark_eV": -0.6}, "Co 3d": {"electrons_per_atom": 7.8, "centre_eV": -2.33, "lower_mark_eV": -4.0, "upper_mark_eV": -0.8}, "Ga 4s": {"electrons_per_atom": 1.1, "centre_eV": -7.28, "lower_mark_eV": -9.5, "upper_mark_eV": -3.0}, "Ga 4p": {"electrons_per_atom": 2.4, "centre_eV": -3.55, "lower_mark_eV": -7.1, "upper_mark_eV": -0.9}}, "states_at_the_fermi_level_per_eV_per_atom": 0.6, "mean_states_per_eV_per_atom_in_ranges_from_the_fermi_level": {"−1.5 to 0 eV": 0.83, "−0.3 to 0 eV": 0.57, "0 to 0.3 eV": 0.71, "0 to 1.5 eV": 0.74}, "shares_at_the_fermi_level_percent": {"Co 3d": 64, "Ga 4p": 15, "Sm 5d": 11, "Ga 4s": 1, "the rest": 9}, "states_at_the_fermi_level_per_eV_per_atom_of_its_element": {"Sm 5d": 0.39, "Co 3d": 0.78, "Ga 4s": 0.021, "Ga 4p": 0.27}}, "structure": {"cell": {"a": 8.85, "c": 4.004}, "sites": [["Sm", "1a", 0, 0, 0], ["Sm", "2d", "1/3", "2/3", 0.5], ["Co", "3f", 0.5, 0, 0], ["Co", "6l", 0.184, 0.368, 0], ["Ga", "6k", 0.307, 0, 0.5]], "relaxed_in": "r²SCAN", "starting_structure": "a calculated one from the Materials Project"}, "ground_state": {"method": "r²SCAN", "program": "our DFT code", "energy_above_hull_meV_per_atom": 113, "magnetic_order_without_4f_moments": "antiferromagnetic"}, "notes_on_the_results": {"notes": ["Within 1.5 eV of the Fermi level the density of states, per eV and atom and averaged over about 0.1 eV, is highest (1.12) at −1.00 eV. Within 1.5 eV of the Fermi level it is lowest (0.50) at +1.45 eV.", "The remaining notes are on the crystal's structure and ground state.", "Another structure of this formula, one built by analogy with a form of CeCo₃Ga₂, in space group P-62m, lies 20 meV per atom below the crystal."]}, "run_times": {"this_property": ["Our DFT code, r²SCAN single point with density of states (36 atoms, 5×5×5 k-mesh, 648-point k-mesh for the density of states, spin-polarised): 2.5 min on 16 vCPUs (AMD EPYC)."]}}